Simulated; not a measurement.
{"formula": "Cr2P", "space_group": "Pnma", "property": "magnetic ground state among collinear orders", "method": {"name": "r²SCAN", "program": "dft", "known_error": "On metals of V to Ni other than oxides and halides in our tests, it told rightly whether a magnet has a net moment or is an antiferromagnet in 82 of 96, made strong magnets' net moments 14% too large on average, and gave moments to 13 of 22 that have no magnetic order. Its competing phases and elements may have used any of our builds. Put on one zero, their energies agreed within 0.13 meV per atom in nine of ten, but about one magnetic run in fifty ended in another state."}, "notes": ["The moments are spins alone, and a site's is that within a sphere whose radius is about 0.4 of its atom's shortest bond.", "A label such as Cr1 counts that element's sites, in the structure's order.", "r²SCAN puts the magnetic metals Cr, Fe and Co too low in energy beside many of their compounds, so one that has been made can seem unstable, most of all where that element is among its competing phases.", "Plain r²SCAN's moments in the antiferromagnetic metals that we tested were about right where the measured ones are large, but 1 to 2 μB too high where those are about 2 μB or less. Plain r²SCAN also gives moments, small or large, to many metals that have no magnetic order.", "r²SCAN's large moments on Cr made several metals' volumes over 5% too large in our tests."], "caution": "Some of these results are doubtful; see the notes after them.", "values": {"magnetic_order": "antiferromagnetic", "kind_of_order_is_decided_in_this_method": true, "net_moment_μB_per_formula_unit": 0.0, "site_moments_μB": {"Cr1": [2.86, -2.86, 2.8, -2.8], "Cr2": [1.72, -1.72, 1.69, -1.69], "P": [0.03, -0.03]}, "list_of_orders": [{"order": "the ground state's order (spins opposed in all of the Cr2–Cr2 pairs at 2.70 Å, all of the Cr1–Cr2 pairs at 2.72 Å and half at 2.84 Å)", "energy_meV_per_magnetic_atom": -22}, {"order": "spins opposed in none of the Cr2–Cr2 pairs at 2.70 Å, all of the Cr1–Cr2 pairs at 2.72 Å and half at 2.84 Å", "energy_meV_per_magnetic_atom": -11.6}, {"order": "spins opposed in none of the Cr2–Cr2 pairs at 2.70 Å, 3/4 of the Cr1–Cr2 pairs at 2.72 Å and 3/4 at 2.84 Å", "energy_meV_per_magnetic_atom": -5.2}, {"order": "spins opposed in none of the Cr2–Cr2 pairs at 2.70 Å, all of the Cr1–Cr2 pairs at 2.72 Å and all at 2.84 Å", "energy_meV_per_magnetic_atom": 0}]}, "structure": {"cell": {"a": 6.04, "b": 3.586, "c": 7.085}, "sites": [["Cr", "4c", 0.0309, 0.25, 0.1652], ["Cr", "4c", 0.1403, 0.25, 0.5526], ["P", "4c", 0.2574, 0.25, 0.8606]], "relaxed_in": "r²SCAN", "starting_structure": "a calculated one from the Open Quantum Materials Database"}, "ground_state": {"method": "r²SCAN", "program": "dft", "energy_above_hull_meV_per_atom": 22}, "notes_on_the_results": {"notes": ["By their coarse meshes of k-points, the list's energies can be several meV off.", "The crystal lies 22 meV per atom above another structure of this formula, one from the Materials Project in space group P-62m.", "Spins are opposed in all of the Cr2–Cr2 pairs at 2.58 Å and in all of the Cr1–Cr2 pairs at 2.79 Å.", "This is the lowest state found from 62 collinear starts. The list's distances and energies, per Cr, are from rougher runs with fewer k-points, on the structure relaxed from parallel spins. With the two compared states relaxed and with the full k-points, this state lies 39 meV per Cr below the state that parallel spins led to. Some spins of a parallel start turned over by themselves, so there is no relaxed parallel state to compare with. The list leaves out further states, from +11.0 up.", "By our own fit to the orders' energies, the couplings compete. So a non-collinear order, which this search leaves out, may be lower.", "In its magnetic order, a distortion strains the crystal by up to 1.3% and shifts atoms by up to 0.06 Å, which is averaged out in the structure that is given."]}}